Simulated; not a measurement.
{"formula": "RuAl5", "space_group": "P-62m", "property": "Mössbauer parameters", "of": {"nucleus": "99Ru"}, "method": {"name": "r²SCAN", "program": "dft", "known_error": "In our tests its isomer shifts missed 11 measured ones by 0.06 mm/s on average, of a range of 1.9."}, "notes": ["The parameters are for atoms at rest. Velocities are for the γ ray of 89.4 keV. The coupling is eQVzz, for the excited level's tabulated quadrupole moment Q of +231 mb (Stone, IAEA, INDC(NDS)-0833, 2021).", "The isomer shift is against Ru metal, from the density at the nucleus by a straight line that is fitted to the measured shifts of 11 sites. Four of those are complex ions, which we calculated in salts of our own choice. We haven't compared this nucleus's calculated couplings with measured ones."], "caution": "The crystal's structure or ground state is in some doubt; see the notes after the results.", "structure": {"cell": {"a": 4.748, "c": 4.493}, "sites": [["Ru", "1a", 0, 0, 0], ["Al", "2c", "1/3", "2/3", 0], ["Al", "3g", 0.3186, 0, 0.5]], "relaxed_in": "r²SCAN", "starting_structure": "a calculated one from the Alexandria database"}, "values": {"sites": {"Ru": {"isomer_shift_mm_per_s": -0.43, "quadrupole_coupling_mm_per_s": -0.03, "Vzz_1e21_V_per_m2": -0.44, "asymmetry": 0, "Vzz_axis": "along c"}}}, "ground_state": {"method": "r²SCAN", "program": "dft", "energy_above_hull_meV_per_atom": 69, "magnetic_order": "none"}, "notes_on_the_results": {"notes": ["By Löwdin's projections, Ru's d orbitals hold 7.59 electrons, and dxy + dx²−y² − (dxz + dyz)/2 − dz² is +0.01, with z along the axis of Vzz. These counts move charge from anions to cations, so they compare only between sites with like neighbours, and to about 0.03 electron. A positive imbalance makes Vzz more positive, but uneven p orbitals, which aren't counted, often outweigh it.", "The remaining notes are on the crystal's structure and ground state.", "Another structure of this formula, one from Alexandria in space group I4/mcm, lies 11 meV per atom below the crystal."]}, "run_times": {"this_property": ["r²SCAN single point with electric field gradients, 2 runs (6 atoms): 16 s (14×14×14 k-mesh) and 23 s (5,202 k-points) on 4 vCPUs (Intel Xeon).", "r²SCAN single point (6 atoms, 11×11×11 k-mesh): 9 s on 4 vCPUs (AMD EPYC).", "Together these used 3.2 vCPU-minutes."]}}